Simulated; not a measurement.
{"formula": "MnSbO4", "space_group": "Cmmm", "property": "effective masses", "method": {"name": "r²SCAN+U+rVV10 without spin–orbit coupling or phonons, as the bare bands' conductivity masses, averaged over each edge's carriers at 300 K", "program": "The DFT code and BoltzTraP2 26.3.1"}, "notes": ["A carrier's mass is the harmonic mean over directions.", "The distance to the next band is the least at one k-point, among the states within 0.1 eV of the edge.", "The masses are averaged over magnetic domains.", "The moments are held in their order, which a real crystal may have lost at 300 K. Another order, even of nearly the same energy, can halve or double a heavy mass.", "These masses can depend strongly on the U, and with the same U two codes differed by a quarter in one of our tests. Real carriers in such a crystal may hop as small polarons, which are left out.", "The remaining notes are on the crystal's structure and ground state.", "In our tests on oxides, the gap in r²SCAN with a U missed measured ones by 0.5 eV on average, and was about as often too wide as too narrow.", "r²SCAN+U+rVV10 can choose the wrong magnetic order, or give one to a crystal that really has none."], "caution": "Some of these results are doubtful; see the notes after them.", "values": {"electron_mass_mₑ": 7.0, "electron_masses_by_direction_mₑ": {"along c": 2.9, "along a": 24, "along b": 24}, "electron_density_of_states_mass_mₑ": 14, "effective_density_of_conduction_states_at_300_K_per_cm3": 1.3e+21, "distance_to_the_next_conduction_band_of_its_spin_eV": 1.27, "hole_mass_mₑ": 3.7, "hole_masses_by_direction_mₑ": {"along b": 1.9, "along a": 5.9, "along c": 8.3}, "hole_density_of_states_mass_mₑ": 7.4, "effective_density_of_valence_states_at_300_K_per_cm3": 5e+20, "distance_to_the_next_valence_band_of_its_spin_eV": 0.55}, "structure": {"cell": {"a": 6.427, "b": 7.011, "c": 3}, "sites": [["Mn", "2a", 0, 0, 0], ["Sb", "2c", 0.5, 0, 0.5], ["O", "4h", 0.1907, 0, 0.5], ["O", "4i", 0, 0.3151, 0]], "relaxed_in": "r²SCAN+U+rVV10 (U = 1.7 eV on Mn)", "starting_structure": "a calculated one from the Materials Project"}, "ground_state": {"method": "r²SCAN+U+rVV10", "program": "dft", "energy_above_hull_meV_per_atom": 0, "magnetic_order": "antiferromagnetic"}, "notes_on_the_results": {"notes": ["The gap of these bands, 1.83 eV, is well under HSE06's, 3.36, but HSE06 can overstate the gaps of such compounds, so either may be the nearer.", "The magnetic cell is twice as large as the crystal's primitive cell. That folds the bands, so the next band can be the same one, brought from another wavevector.", "The remaining notes are on the crystal's structure and ground state.", "The crystal's relaxation moved far from the starting structure.", "The crystal's relaxation began in space group P2/m with 6 atoms in the primitive cell, and ended within 0.03 Å of the higher symmetry of space group Cmmm.", "The crystal's strongest bonds, judged by their lengths, formed layers before its relaxation, and now form a three-dimensional network.", "Only estimates put some other structures of this formula higher, so one may still be lower. They rest partly on a stored DFT result in the DFT code's r²SCAN+U, shifted by a fit to the scale of the DFT code's r²SCAN+U+rVV10, and partly on a structure that a learned potential relaxed, and DFT didn't."], "on_the_method": {"known_error": "We have no test on magnets or on bands as narrow as its electrons' and holes', whose masses depend strongly on the functional and the U, and whose real carriers often hop as small polarons."}}, "run_times": {"this_property": ["r²SCAN+U+rVV10 single point with band energies, 6 runs (12 atoms, 288 k-points, spin-polarised): from 6 s (bands at 2 k-points) to 39 s (bands at 320 k-points) on 16 vCPUs, summing to 2.1 min.", "BoltzTraP2, band interpolation and Boltzmann transport (12 atoms, 4 bands, 637 irreducible k-points): 9 s on 4 vCPUs (AMD EPYC).", "Together these used 34 vCPU-minutes."]}}